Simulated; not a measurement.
{"formula": "MgTi2(PO4)3", "space_group": "R-3c", "property": "band gap", "method": {"name": "HSE06, without phonons or spin–orbit coupling", "program": "dft", "known_error": "In our tests on seven magnetic oxides of Ti or V, HSE06's gap was 0.9 to 2.2 eV wider than the measured one."}, "notes": ["Those differ slightly, which adds to the error of any difference between the runs, and can by itself fail a check.", "HSE06's band edges were sought on its k-mesh, at points where the ground state's bands lie at or near their edges, and where its own levels pointed to a narrower gap. So a place that symmetry doesn't fix is usually taken from those bands, and is only rough.", "HSE06 can hold up moments and open a false gap in a compound that is really a metal, as many with one d electron or a mixed valence are.", "Coordinates of k are in the reciprocal axes of the conventional cell.", "The remaining notes are on the crystal's structure and ground state.", "r²SCAN+U can choose the wrong magnetic order, or give one to a crystal that really has none.", "A U can give moments to a compound with one d electron that really has none, as it does the metal SrVO₃, and VO₂, whose ions really pair."], "caution": "The crystal's structure or ground state is in some doubt; see the notes after the results.", "values": {"band_gap_eV": 0.46, "gap_type": "direct", "valence_top_at": "near k = (0, 0, 0.96)", "conduction_bottom_at": "near k = (0, 0, 0.96)", "least_direct_gap_eV": 0.46, "sizes_of_the_largest_moments_within_atomic_spheres_μB": {"Ti": 0.36}}, "structure": {"cell": {"a": 8.599, "c": 20.505}, "sites": [["Mg", "6b", 0, 0, 0], ["Ti", "12c", 0, 0, 0.144], ["P", "18e", 0.2962, 0, 0.25], ["O", "36f", 0.0086, 0.1984, 0.3107], ["O", "36f", 0.0165, 0.1828, 0.9252]], "relaxed_in": "r²SCAN+U (U = 1.4 eV on Ti)", "starting_structure": "a calculated one from the Materials Project"}, "ground_state": {"method": "r²SCAN+U", "program": "dft", "energy_above_hull_meV_per_atom": 11, "band_gap_eV": 0.25, "magnetic_order": "ferromagnetic", "kind_of_order_is_decided_in_this_method": false}, "notes_on_the_results": {"notes": ["Both edges belong to the majority spin.", "The remaining notes are on the crystal's structure and ground state.", "The magnetic order is undecided, since the lowest states are too close to rank with confidence.", "The gap depends on the order: in r²SCAN+U and on the same k-points, another state, with opposed spins and no net moment, has a gap that is 0.05 eV wider."]}, "run_times": {"this_property": ["HSE06 single point with band energies, 2 runs (36 atoms, 16 k-points, spin-polarised): 1.7 min (bands at 5 k-points) and 2.4 min (bands at 11 k-points) on 16 vCPUs (AMD EPYC).", "PBEsol+U single point, 2 runs (36 atoms, 9 k-points, spin-polarised): 18 to 19 s each on 4 vCPUs (AMD EPYC).", "PBEsol+U search for the lowest filling of the orbitals (36 atoms, 9 k-points, spin-polarised, light settings): 3.3 min on 4 vCPUs (AMD EPYC).", "HSE06 single point with band energies (36 atoms, 16 k-points, bands at 5 k-points, spin-polarised): 5.2 min on 16 vCPUs (AMD EPYC).", "Together these used 2.7 vCPU-hours."]}}